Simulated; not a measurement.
{"formula": "Zr2Ti", "space_group": "Pnma", "property": "optical response and colour of a metal", "method": {"name": "r²SCAN", "program": "dft", "known_error": "In our tests on 21 metals, its reflectance near 633 nm missed the measured one by 4 percentage points in the median, but by 19 to 28 in copper, TiN and AuAl₂, and in an earlier test by 38 in VN."}, "notes": ["The spectrum is that of independent particles, without local fields or spin–orbit coupling. The free electrons' damping isn't calculated, but taken as 0.1 eV. The transitions between bands are smeared by 0.1 eV, and their lifetimes, which would smooth peaks and dips, are left out.", "A reflectance is a flat surface's at normal incidence, and the colour is that of its mirror reflection in daylight. They and ε are means over polarisations. The film is free-standing and has that mean ε, and the sunlight is AM1.5G. The sphere is far smaller than the wavelength, and a value for a range is a mean over photon energy.", "The lowest plasmon is taken as the first energy at which ε₁ rises through zero with an ε₂ under 2, or under 5 if that zero is sharp. The strongest peak of energy loss can lie far higher. Over 8 eV ε₁ often grazes zero, so the plasmon can be many eV wide, and another zero could have counted. Its energy hasn't been tested against measurement."], "caution": "The crystal's structure or ground state is in some doubt; see the notes after the results.", "values": {"unscreened_plasma_energy_of_free_electrons_eV": 2.32, "least_unscreened_plasma_energy_over_polarisations_eV": 2.05, "polarisation_of_plasmon_and_onset": "along b", "lowest_plasmon_eV": 16.02, "interband_onset_eV": null, "reflectance_percent": {"450 nm": 57, "550 nm": 63, "633 nm": 63, "650 nm": 63}, "permittivity_at_633_nm": {"ε1": -5.5, "ε2": 30}, "interband_ε2": {"0.5 eV": 71, "0.75 eV": 75, "1 eV": 64, "1.25 eV": 40, "1.5 eV": 34, "2 eV": 29, "3 eV": 16, "5 eV": 7.5}, "plasmonic_quality_−ε1/ε2_at_633_nm": 0.18, "colour_CIELAB": {"L*": 83, "a*": -1, "b*": 4, "C*": 5}, "sunlight_absorbed_by_an_opaque_piece_percent": 36, "daylight_through_a_10_nm_film_percent": 17, "width_of_hyperbolic_range_eV": 0.0, "absorption_of_a_small_sphere_in_water_um2_per_um3": {"400 to 700 nm": 13, "700 to 1350 nm": 3.7}, "mean_interband_ε2_from_800_to_2500_nm": 56}, "structure": {"cell": {"a": 8.51, "b": 3.105, "c": 9.759}, "sites": [["Zr", "4c", 0.0639, 0.25, 0.1355], ["Zr", "4c", 0.1061, 0.25, 0.6098], ["Ti", "4c", 0.2519, 0.25, 0.8747]], "relaxed_in": "r²SCAN", "starting_structure": "a calculated one from the Open Quantum Materials Database"}, "ground_state": {"method": "r²SCAN", "program": "dft", "energy_above_hull_meV_per_atom": 57, "magnetic_order": "none"}, "notes_on_the_results": {"notes": ["The free electrons' plasma energy is 2.32 eV (2.2 along a, 2.6 along b and 2.0 along c). The plasmon is given for light polarised along b, where the crystal conducts best. That polarisation's ε₁ first rises through zero at 0.57 eV, but with an ε₂ of 52 that is too damped to count as a plasmon. The lowest zero that is sharp, or has little loss, is the plasmon at 16.02 eV.", "Up to 8 eV, the mean ε₂ of the transitions between bands has a local peak of 3.1 at 7.6 eV. For light polarised along b, the ε₂ of the transitions between bands is already over 1 at 0.3 eV, the lowest energy that is looked at, so no onset is given. A clear window, in which it stays under 1 just above the plasmon, is looked for only where the plasmon lies under 5 eV.", "At 633 nm, by axis, ε is −9.1 + 29i along a, 0.35 + 27i along b and −7.8 + 33i along c. Depending on the polarisation, it reflects 66% along a, 58% along b and 66% along c, a contrast of 7 points by the unrounded values.", "The absorption of a small sphere of it in water has no strong, clear peak between 0.5 and 5 eV, but rises to 71 μm² per μm³ by 5 eV. The sphere's plasmon needs ε₁ near −3.5 and a small ε₂.", "From 0.87 eV to 1.99 eV, ε₁ is negative for one polarisation and positive for another, and that is the widest of several such stretches. But to count as hyperbolic it has to be larger in size than ε₂ in both, and no such range is 0.05 eV wide. Within that stretch it comes nearest at 1.56 eV, where ε is −8.4 + 37i along a, 5.0 + 30i along b and −0.80 + 35i along c.", "The remaining notes are on the crystal's structure and ground state.", "Another structure of this formula, one from OQMD in space group Cmcm, lies 14 meV per atom below the crystal."]}, "run_times": {"this_property": ["r²SCAN single point with independent-particle optics (12 atoms, 240 k-points, 120-point k-mesh for the optics, 209 bands, k·p interpolation between the k-points): 1.9 min on 4 vCPUs (AMD EPYC)."]}}